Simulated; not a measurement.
{"subject": "Si with C on 1.85% of the Si sites (9.2×10²⁰ cm⁻³)", "series": ["Dopants on 1.85% of the Si sites of Si (9.2×10²⁰ cm⁻³)", "C in Si"], "host": {"name": "Si", "space_group": "Fd-3m", "conventional_vectors_ang": {"a": [5.444, 0.0, 0.0], "b": [0.0, 5.444, 0.0], "c": [0.0, 0.0, 5.444]}, "about": "Its lattice was relaxed beforehand in our DFT code, with r²SCAN.", "conduction_edge_at": "0.83 of the way from Γ to X", "valence_edge_at": "Γ"}, "cell": {"about": "One neutral dopant in a periodic cell with the undoped lattice, so the dopants form an ordered array, all of them substitutional, with no pairs, clusters or compensating defects. It doesn't show whether so much can be dissolved, or how much of it would be active in a real sample. In particular, one neutral dopant can't form a negative DX centre by taking another's electron.", "formula": "Si53C", "nearest_dopants_apart_ang": 11.5, "vectors_ang": [[0.0, 8.167, 8.167], [8.167, 0.0, 8.167], [8.167, 8.167, 0.0]]}, "structure": {"method": "r²SCAN in VASP 6.6.1 (our patched build), on a k-mesh of 3×3×3, through Γ, with our own optimiser. PBEsol first relaxed 6 starts with no symmetry in a cell of 64 atoms: the dopant on its site, with its neighbours moved out or in, with a bond broken in either of two ways, and shaken. r²SCAN then relaxed the lowest few there, each with the symmetry that it nearly had, and the best once more with no symmetry and a bond stretched. The lowest, and up to three others that might be lower at this concentration, were then relaxed in this cell. A form with less symmetry is taken only if it's lower by about 0.03 eV. In r²SCAN, a dopant whose valence differs from the replaced atom's began with a moment, and unless one is given lost it, or was lower without it. A hybrid's own relaxation, which wasn't run, might trap a carrier that this leaves free.", "site": "Si site, beside 4 Si", "point_group": "-43m", "keeps_the_site's_symmetry": true, "dopant's_move_ang": 0.0, "bonds_ang": ["Si 2.052", "Si 2.052", "Si 2.052", "Si 2.052"], "the_replaced_atom's_bonds_ang": ["Si 2.357", "Si 2.357", "Si 2.357", "Si 2.357"], "atoms_near_the_dopant_ang": ["C 0.000 0.000 0.000", "Si -1.185 1.184 1.184", "Si 1.184 -1.184 1.184", "Si -1.185 -1.184 -1.185", "Si 1.184 1.184 -1.185", "Si 2.676 2.676 0.004", "Si -2.676 -2.676 0.004", "Si 2.676 0.004 2.676", "Si -0.004 -2.676 2.676", "Si -2.676 0.004 -2.676", "Si -0.004 2.676 -2.676", "Si 0.004 2.676 2.676", "Si -2.676 -0.004 2.676", "Si -2.676 2.676 -0.004", "Si 0.004 -2.676 -2.676", "Si 2.676 -0.004 -2.676", "Si 2.676 -2.676 -0.004"]}, "lattice_strain": {"method": "r²SCAN in VASP 6.6.1 (our patched build): the doped cell's stress, less the undoped cell's and corrected for the plane waves' cutoff and the forces left on its atoms, over the host's stiffness. This is the strain that would free the cell, to first order, averaged over the dopant's orientations. It includes the free carriers' own effect. The bands below are at the undoped lattice, and the gap's further change is the undoped host's under this strain, in r²SCAN.", "known_error": "Against measured lattices, for 17 dopants in Si, Ge, diamond, GaAs, GaSb and two oxides, the median error in the strain over the dopants' density was 0.25 Å³, or 9%, with every sign right, which passed our check. In those oxides, Nb's in SrTiO₃ was 1% too large, and Sn's in In₂O₃ 37% too small. It has no layered host.", "mean_linear_strain_percent": -0.707, "linear_strain_over_the_dopants'_density_ang3": -7.7, "gap's_further_change_eV": -0.036}, "bands": {"method": "Each method is a self-consistent run in VASP 6.6.1 (our patched build) on the structure above, with a Gaussian smearing of 0.08 eV and no spin–orbit coupling. Our own script unfolds its orbitals by projecting them on the host's Bloch states. A doped cell's band edge is where most of the weight of the host's edge state has gone, so the dopant's own states may lie in the gap beyond it. Where the dopant splits degenerate states, an edge or valley is the mean of those that fold onto one k-point of the cell. Changes are from the same cell with no dopant, and an edge's own shift is against the mean potential at the cores of the host's atoms beyond the dopant's neighbours. A share on an atom is that of the weight within all the atoms' spheres. Carriers count as free where over half of their orbital (or 35%, if that gives a whole number of them) lies on the host's few states nearest the edge, or nearly all on its nearest dozen, and the edge itself holds some. Two filled orbitals that share one such state evenly count as one. The plane waves reach 430 eV, with the PAW files C_GW and Si_GW.", "known_error": "For 11 isovalent dopants in tetrahedral hosts and In₂O₃, HSE06's change of gap, with the lattice free, always had the measured sign, and a median error of 0.02 eV, or 18% (15 to 34% in the meta-GGAs). It missed our check on the differences between one host's dopants. In our tests on F in ZnO and Al in Si, a cutoff of 620 eV with finer grids moved the meta-GGAs' change of gap, Fermi level and mass by at most 1%. For Al in 54 atoms of Si, a finer k-mesh moved HSE06's by 3%, 1% and under 1%. The array's shape matters. For 147 dopants in two shapes of cell, scaled to one concentration, r²SCAN's change of gap differed by a median of 0.012 eV (28% of it), and for one in ten by over 0.04 eV, or more than its own size.", "HSE06, a screened hybrid": {"k_mesh": "2×2×2, through Γ", "spin": "It was run without spin.", "outcome": "It gives no free carriers.", "undoped_gap_eV": 1.149, "gap_change_eV": -0.009, "conduction_edge": {"shift_eV": -0.003, "weight_kept_percent": 94, "on_the_dopant_percent": 2.3}, "valence_edge": {"shift_eV": 0.007, "weight_kept_percent": 97, "on_the_dopant_percent": 1.3}, "gap_between_the_cell's_filled_and_empty_bands_at_the_k_points_run_eV": 0.931, "conduction_band_at_the_level_that_one_electron_for_each_dopant_would_reach": {"slope_over_the_undoped_band's": 0.96, "at_each_pair_of_k_points": [0.95, 0.95, 0.96, 0.97], "with_only_the_seven_nearest_put_down_to_the_array": 0.96, "with_the_array's_own_slowing": 0.95, "weight_kept_percent": 94, "on_the_dopant_percent": 2.6, "mostly_in_its_shell": "s", "on_the_replaced_atom_when_undoped_percent": 1.9}, "notes": ["The cell's own gap is narrower than that between these edges, since other states lie between them."]}, "r²SCAN, a meta-GGA": {"k_mesh": "6×6×6, through Γ", "spin": "It was run without spin.", "outcome": "It gives no free carriers.", "undoped_gap_eV": 0.779, "gap_change_eV": -0.015, "conduction_edge": {"shift_eV": -0.009, "weight_kept_percent": 91, "on_the_dopant_percent": 3.1}, "valence_edge": {"shift_eV": 0.006, "weight_kept_percent": 96, "on_the_dopant_percent": 1.3}, "gap_between_the_cell's_filled_and_empty_bands_at_the_k_points_run_eV": 0.511, "conduction_band_at_the_level_that_one_electron_for_each_dopant_would_reach": {"slope_over_the_undoped_band's": 0.95, "at_each_pair_of_k_points": [0.93, 0.94, 0.95, 0.96], "with_only_the_seven_nearest_put_down_to_the_array": 0.95, "with_the_array's_own_slowing": 0.94, "weight_kept_percent": 92, "on_the_dopant_percent": 3.1, "mostly_in_its_shell": "s", "on_the_replaced_atom_when_undoped_percent": 1.9}, "notes": ["The cell's own gap is narrower than that between these edges, since other states lie between them."]}, "TASK, a meta-GGA made for band gaps": {"k_mesh": "6×6×6, through Γ", "spin": "It was run without spin.", "outcome": "It gives no free carriers.", "undoped_gap_eV": 1.024, "gap_change_eV": -0.021, "conduction_edge": {"shift_eV": -0.017, "weight_kept_percent": 87, "on_the_dopant_percent": 4.4, "split_between": [{"shift_eV": -0.017, "weight_percent": 86}, {"shift_eV": 0.209, "weight_percent": 10}]}, "valence_edge": {"shift_eV": 0.004, "weight_kept_percent": 97, "on_the_dopant_percent": 1.4}, "gap_between_the_cell's_filled_and_empty_bands_at_the_k_points_run_eV": 0.728, "conduction_band_at_the_level_that_one_electron_for_each_dopant_would_reach": {"slope_over_the_undoped_band's": 0.94, "at_each_pair_of_k_points": [0.92, 0.93, 0.95, 0.96], "with_only_the_seven_nearest_put_down_to_the_array": 0.94, "with_the_array's_own_slowing": 0.93, "weight_kept_percent": 91, "on_the_dopant_percent": 3.4, "mostly_in_its_shell": "s", "on_the_replaced_atom_when_undoped_percent": 1.9}, "notes": ["The cell's own gap is narrower than that between these edges, since other states lie between them."]}, "LAK, a meta-GGA made for gaps and bonding": {"k_mesh": "6×6×6, through Γ", "spin": "It was run without spin.", "outcome": "It gives no free carriers.", "undoped_gap_eV": 1.136, "gap_change_eV": -0.021, "conduction_edge": {"shift_eV": -0.013, "weight_kept_percent": 88, "on_the_dopant_percent": 3.9, "split_between": [{"shift_eV": -0.013, "weight_percent": 88}, {"shift_eV": 0.186, "weight_percent": 9}]}, "valence_edge": {"shift_eV": 0.007, "weight_kept_percent": 97, "on_the_dopant_percent": 1.3}, "gap_between_the_cell's_filled_and_empty_bands_at_the_k_points_run_eV": 0.847, "conduction_band_at_the_level_that_one_electron_for_each_dopant_would_reach": {"slope_over_the_undoped_band's": 0.94, "at_each_pair_of_k_points": [0.91, 0.93, 0.95, 0.95], "with_only_the_seven_nearest_put_down_to_the_array": 0.94, "with_the_array's_own_slowing": 0.92, "weight_kept_percent": 91, "on_the_dopant_percent": 3.5, "mostly_in_its_shell": "s", "on_the_replaced_atom_when_undoped_percent": 1.9}, "notes": ["The cell's own gap is narrower than that between these edges, since other states lie between them."]}, "agreement": "The methods agree on the number of free carriers. At the undoped lattice the gap changes by no more than 0.01 eV in HSE06, and narrows in r²SCAN, TASK and LAK."}, "run_times": ["PBEsol relaxation of a doped cell in VASP, 6 runs (64 atoms): 235 to 425 s each on 8 vCPUs (AMD EPYC).", "r²SCAN relaxation of a doped cell in VASP, 2 runs (54 to 64 atoms): 662 to 669 s each on 16 vCPUs (AMD EPYC).", "r²SCAN relaxation of a doped cell in VASP (64 atoms): 1,366 s on 32 vCPUs (AMD EPYC).", "r²SCAN stress of the doped cell in VASP (54 atoms): 1,372 s on 16 vCPUs (AMD EPYC).", "r²SCAN stress of the undoped cell in VASP (54 atoms): 1,090 s on 16 vCPUs (AMD EPYC).", "r²SCAN bands of the doped cell in VASP (54 atoms): 457 s on 32 vCPUs (AMD EPYC).", "r²SCAN bands of the undoped cell in VASP (54 atoms): 517 s on 32 vCPUs (AMD EPYC).", "TASK bands of the doped cell in VASP (54 atoms): 1,243 s on 32 vCPUs (AMD EPYC).", "TASK bands of the undoped cell in VASP (54 atoms): 485 s on 32 vCPUs (AMD EPYC).", "LAK bands of the doped cell in VASP (54 atoms): 547 s on 32 vCPUs (AMD EPYC).", "LAK bands of the undoped cell in VASP (54 atoms): 703 s on 32 vCPUs (AMD EPYC).", "HSE06 bands of the doped cell in VASP (54 atoms): 1,224 s on 32 vCPUs (Intel Xeon).", "HSE06 bands of the undoped cell in VASP (54 atoms): 2,017 s on 32 vCPUs (AMD EPYC)."]}